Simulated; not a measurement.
{"formula": "Ag2NiO3", "space_group": "P-3m1", "property": "Bader charges", "method": {"name": "r²SCAN+U (U = 2.4 eV on Ni), with Bader's analysis of the density", "program": "our DFT code", "known_error": "In our tests on over 100 crystals, our DFT code's and VASP's mean charges of an element differed by 0.01 e in the median, and by about 0.3 e at most, in perchlorates, where our DFT code's match a calculation with all the electrons."}, "notes": ["Sites are numbered by element in the order of the structure's list, and are given only where an element's atoms differ by 0.05 e or more.", "A Bader charge is not an oxidation state: in a salt it's usually smaller, and in an alloy it also counts how the atoms share the space.", "Our own script averages the atoms' charges, and gives any maximum of the density on a bond between two like atoms of a non-metal or metalloid to those atoms.", "Electrons between the atoms, as in an electride, count as an atom's unless the density has a maximum there.", "The remaining notes are on the crystal's structure and ground state.", "A non-collinear magnetic order, of which none was calculated, may be lower.", "r²SCAN+U can choose the wrong magnetic order, or give one to a crystal that really has none."], "caution": "The crystal's structure or ground state is in some doubt; see the notes after the results.", "values": {"mean_charges_e": {"Ag": 0.84, "Ni": 1.35, "O": -1.01}, "charges_of_unlike_sites_e": {"O1": -0.89, "O2": -1.07}, "mean_basin_volumes_Å3": {"Ag": 14.1, "Ni": 8.3, "O": 10.3}}, "structure": {"cell": {"a": 3.053, "c": 8.335}, "sites": [["Ag", "2d", "1/3", "2/3", 0.3219], ["Ni", "1a", 0, 0, 0], ["O", "1b", 0, 0, 0.5], ["O", "2d", "1/3", "2/3", 0.8746]], "relaxed_in": "r²SCAN+U (U = 2.4 eV on Ni)", "starting_structure": "a calculated one from the Open Quantum Materials Database"}, "ground_state": {"method": "r²SCAN+U", "program": "our DFT code", "energy_above_hull_meV_per_atom": 127, "magnetic_order": "ferrimagnetic"}, "notes_on_the_results": {"notes": ["The remaining notes are on the crystal's structure and ground state.", "The crystal comes out as a metal with its U, which suits insulators: a U favours moments, and an order of charges or orbitals that would open a gap can be missed."]}, "run_times": {"this_property": ["Our DFT code, r²SCAN+U single point with Bader charges (6 atoms, 1,764 k-points, spin-polarised): 63 s on 4 vCPUs (AMD EPYC)."]}}